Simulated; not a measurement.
{"formula": "Li2CdCoF6", "space_group": "R3", "property": "relaxed structure and formation energy", "method": {"name": "r²SCAN+U (U = 2.3 eV on Co)", "program": "dft", "known_error": "On oxides and halides with a U in our tests, it missed measured formation enthalpies by 0.03 eV per atom and volumes by 1% on average. Its competing phases and elements may have used any of our builds. Put on one zero, their energies agreed within 0.13 meV per atom in nine of ten, but about one magnetic run in fifty ended in another state."}, "notes": ["A learned potential took the relaxation's first steps, and DFT finished it. No distortion of lower symmetry was looked for, except any that an order of spins or orbitals brings, so the crystal may be unstable against one.", "The hull is built from a list of measured and predicted phases of these elements, in the same method. Most of those were relaxed by a learned potential and then loosely by DFT, which in a few left the potential's cell as it was.", "The energies of the metals with a U, and of O₂, F₂ and Cl₂, each have a shift that is fitted to measured formation enthalpies.", "In our tests on fluorides of Cr and Co, the method favoured the metal's higher valence by about 0.2 eV per metal atom, which bears on the energy above the hull.", "A label such as Li1 counts that element's sites, in the structure's order.", "The formation energy is relative to bcc Li, hcp Cd, Co's fitted energy and F₂'s fitted energy.", "Our list of phases has no other structure of this formula, so none was compared.", "In our tests on five chlorides and bromides, the gap in r²SCAN with a U was up to 1.5 eV too narrow. We have tested no fluoride, whose gap may be several eV too narrow.", "r²SCAN+U can choose the wrong magnetic order, or give one to a crystal that really has none."], "caution": "Some of these results are doubtful; see the notes after them.", "values": {"formation_energy_eV_per_atom": -2.696, "energy_above_hull_meV_per_atom": 39, "band_gap_eV": 3.43, "gap_is_direct": false, "least_direct_gap_eV": 3.58, "density_g_per_cm3": 4.49, "volume_Å3_per_atom": 11.08, "magnetic_order": "ferromagnetic", "kind_of_order_is_decided_in_this_method": false, "net_moment_μB_per_formula_unit": 3.0, "dimensions_of_bonding": 3, "is_polar": true, "nearest_neighbours_Å": {"Li–F": 1.92, "Co–F": 2.03, "Cd–F": 2.18}, "neighbours": {"Li1": "6 F (3 at 1.92 and 3 at 2.17 Å) [LiF₆ octahedron, uneven bonds, angles 83 to 101°]", "Li2": "6 F (3 at 1.93 and 3 at 2.20 Å) [LiF₆ octahedron, uneven bonds, angles 75 to 102°]", "Cd": "6 F (3 at 2.18 and 3 at 2.29 Å) [CdF₆ octahedron, angles 78 to 106°]", "Co": "6 F (3 at 2.03 and 3 at 2.08 Å) [CoF₆ octahedron, angles 80 to 103°]", "F1": "2 Li at 1.93 and 2.17 Å, 1 Co at 2.03 Å and 1 Cd at 2.29 Å", "F2": "2 Li at 1.92 and 2.20 Å, 1 Co at 2.08 Å and 1 Cd at 2.18 Å"}, "shortest_distances_of_other_pairs_Å": {"Li–Co": 2.96, "Li–Cd": 2.97, "Cd–Co": 3.75, "Li–Li": 3.76}, "lowest_mixture_of_other_formulas": [{"formula": "LiF", "space_group": "Fm-3m", "share_of_atoms": 0.4, "formation_energy_eV_per_atom": -3.182, "structure_is_from": "the Materials Project"}, {"formula": "CdF2", "space_group": "Fm-3m", "share_of_atoms": 0.3, "formation_energy_eV_per_atom": -2.509, "structure_is_from": "the Materials Project"}, {"formula": "CoF2", "space_group": "P4_2/mnm", "share_of_atoms": 0.3, "formation_energy_eV_per_atom": -2.363, "structure_is_from": "the Materials Project"}], "energy_above_that_mixture_meV_per_atom": 39}, "structure": {"cell": {"a": 5.236, "c": 13.997}, "sites": [["Li", "3a", 0, 0, 0], ["Li", "3a", 0, 0, 0.4931], ["Cd", "3a", 0, 0, 0.2121], ["Co", "3a", 0, 0, 0.7044], ["F", "9b", 0.0124, 0.3248, 0.0996], ["F", "9b", 0.0195, 0.6263, 0.2719]], "relaxed_in": "r²SCAN+U (U = 2.3 eV on Co)", "before_relaxation": {"source": "a calculated one from the Alexandria database", "space_group": "R3", "cell": {"a": 5.325, "c": 14.388}, "sites": [["Li", "3a", 0, 0, 0], ["Li", "3a", 0, 0, 0.492], ["Cd", "3a", 0, 0, 0.21], ["Co", "3a", 0, 0, 0.7025], ["F", "9b", 0.0048, 0.323, 0.1003], ["F", "9b", 0.0225, 0.6328, 0.2733]]}}, "notes_on_the_results": {"notes": ["Another state ties with parallel spins, which are shown by convention.", "The lowest orders that were compared lie within 1 meV per magnetic atom of each other, so in this method the crystal would order only below about 10 K, if at all, unless other pairs of spins couple more strongly.", "Through its 6 F, Li1 shares a face with 1 Cd, edges with 3 Co, and corners with 6 Li (Li–F–Li 133 to 140°) and 3 Cd. Through its 6 F, Li2 shares a face with 1 Co, edges with 3 Cd, and corners with 6 Li (Li–F–Li 133 to 140°) and 3 Co. Through its 6 F, Cd shares a face with 1 Li, edges with 3 Li, and corners with 3 Li and 6 Co. Through its 6 F, Co shares a face with 1 Li, edges with 3 Li, and corners with 3 Li and 6 Cd.", "The magnetic order is undecided, since the lowest states are too close to rank with confidence.", "The gap depends on the order: in r²SCAN+U and on the same k-points, another state, with opposed spins and no net moment, has a gap that is 0.09 eV wider.", "Occupations of the d shells' natural orbitals, out of 1 for each spin, with U = 2.3 eV on Co: Co, majority 1.00 × 5 and minority 1.00 × 2, 0.08 × 2, 0.03.", "The electrons with a U may settle in several states, and this is the lowest that a search found in this cell.", "The band gap runs from the top of the valence bands at a point near k = (0, 0, 0.65) in the minority spin to the bottom of the conduction bands at Γ in the other. At their nearest, the two edges' k-points lie 0.29 Å⁻¹ apart. The least direct gap within one spin lies at Γ. Here k is in the reciprocal axes of the conventional cell."]}, "run_times": {"relaxation_and_ground_state": ["The learned potential PET-OMat, first guess at the structure, which DFT may not use (10 atoms): 9 s on 4 vCPUs (Intel Xeon).", "r²SCAN+U single point, 10 runs (spin-polarised): from 14 s (10 atoms, 4×4×4 k-mesh, light settings) to 52 s (10 atoms, 7×7×7 k-mesh) on 4 vCPUs (Intel Xeon), summing to 3.5 min.", "r²SCAN+U single point, 4 runs (spin-polarised): from 9 s (20 atoms, 64 k-points, light settings) to 14 s (20 atoms, 54 k-points, light settings) on 16 vCPUs, summing to 45 s.", "r²SCAN+U search for the lowest filling of the orbitals, 2 runs (10 atoms, spin-polarised, light settings): 17 s (3×3×3 k-mesh) and 40 s (25 k-points) on 4 vCPUs (Intel Xeon).", "r²SCAN+U relaxation (10 atoms, 98 k-points, spin-polarised, 6 steps): 24 s on 16 vCPUs (Intel Xeon).", "r²SCAN+U single point (10 atoms, 98 k-points, light settings): 15 s on 4 vCPUs (Intel Xeon).", "r²SCAN+U single point with band energies, 2 runs (10 atoms, 392 k-points, spin-polarised): 17 s (bands at 17 k-points) and 18 s (bands at 91 k-points) on 16 vCPUs (Intel Xeon).", "Together these used 47 vCPU-minutes."]}}